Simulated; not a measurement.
{"formula": "Ti2Ru3Sb2", "space_group": "R3m", "property": "Pockels effect", "method": {"name": "r²SCAN perturbation theory for χ⁽²⁾, the Raman tensors, the Born charges and the vibrations at Γ, in a clamped cell at 0 K and at low optical frequency", "program": "The DFT code, with our own scripts for combining those by Veithen, Gonze and Ghosez's formula", "known_error": "In our tests on three crystals whose gaps in r²SCAN are under 1.5 eV, CdSe's r was 0.9 times the measured one, GaAs's 1.4 times, and CuCl's had the wrong sign."}, "notes": ["r is in Voigt's notation, with x along a and z along c. Symmetry gives the entries that aren't listed, and all change sign in the inverted crystal.", "Each largest value is over all polarisations of the light and directions of the field. The field's sense, which isn't given, is the one that makes r positive, and its parts' signs follow that.", "A field E changes the refractive index n by −n³rE/2.", "The values leave out spin–orbit coupling."], "caution": "The crystal's structure or ground state is in some doubt; see the notes after the results.", "values": {"largest_r_pm_per_V": 1.11, "largest_n3r_pm_per_V": 130, "largest_n3r_over_the_permittivity_along_the_field_pm_per_V": 2.84, "of_the_largest_r": {"light_polarised": "along c", "field": "along c", "electrons_part_pm_per_V": 0.25, "ions_part_pm_per_V": 0.86, "clamped_permittivity_along_the_field": 45.9, "vibrations_that_give_most": [{"frequency_cm-1": 236, "part_pm_per_V": 1.04, "kinetic_energy": "52% on Ti and 48% on Ru"}, {"frequency_cm-1": 192, "part_pm_per_V": -0.22, "kinetic_energy": "75% on Ru, 15% on Sb and 10% on Ti"}]}, "r_pm_per_V": {"r33": -1.11, "r51": 0.72, "r13": 0.32, "r22": -0.26}, "electrons_parts_pm_per_V": {"r33": -0.25, "r51": 0.09, "r13": 0.08, "r22": -0.59}, "ions_parts_pm_per_V": {"r33": -0.86, "r51": 0.63, "r13": 0.24, "r22": 0.33}, "refractive_indices_for_light_polarised": {"across c": 4.975, "along c": 4.9}}, "structure": {"cell": {"a": 4.375, "c": 21.272}, "sites": [["Ti", "3a", 0, 0, 0], ["Ti", "3a", 0, 0, 0.4925], ["Ru", "3a", 0, 0, 0.1241], ["Ru", "3a", 0, 0, 0.6186], ["Ru", "3a", 0, 0, 0.8724], ["Sb", "3a", 0, 0, 0.2528], ["Sb", "3a", 0, 0, 0.7426]], "relaxed_in": "r²SCAN", "starting_structure": "a calculated one from the Open Quantum Materials Database"}, "ground_state": {"method": "r²SCAN", "program": "dft", "energy_above_hull_meV_per_atom": 0, "magnetic_order": "none"}, "notes_on_the_results": {"notes": ["The electrons' response keeps r²SCAN's own gap, which is about 0.5 eV on its k-mesh, though a mesh can miss the band edges. The cell is clamped, as above its acoustic resonances, so the part that a piezoelectric strain adds is left out.", "The product n³r is largest for about the same light and field as r.", "The ratio of n³r to the clamped permittivity along the field is largest for about the same light and field as r.", "The remaining notes are on the crystal's structure and ground state.", "Without spin–orbit coupling, a narrow gap in r²SCAN of a compound of Sb, Te, Hg or Tl can be too wide as well as too narrow."]}, "run_times": {"this_property": ["r²SCAN DFPT Raman tensors and χ⁽²⁾ with their ground state (7 atoms, 6×6×6 k-mesh, 9×9×9 k-mesh for the density and further k-points of its own for the field's response): 2.0 min on 16 vCPUs (AMD EPYC).", "r²SCAN DFPT Γ-point phonons, permittivity and Born charges with their ground state (7 atoms, 196 k-points, further k-points of its own for the field's response): 39 s on 16 vCPUs (AMD EPYC).", "Together these used 43 vCPU-minutes."]}}